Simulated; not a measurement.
{"material": "Ru(0001) on Si-ended RuSi(111) (caesium chloride structure)", "family": "metal films on silicides and a germanide", "design": {"metal": "Ru(0001)", "substrate": "RuSi(111):Si"}, "interface": "Ru(0001) on Si-ended RuSi(111) (caesium chloride structure)", "metal_structure": "hcp", "model": "A clean film on a clean face, at 0 K. It is strained to a common cell with at least six of its atoms to a layer, and never to a smaller one or a multiple of that, even where the two lattices match, so it usually meets the face at many different sites. The work of adhesion is the work to part them, or twice the metal's surface energy if that is less. The contact angle follows from it by the Young–Dupré equation.", "method": "r²SCAN+rVV10 with PAW at 450 eV, in the DFT code. The learned potential PET-MAD searched for the face's reconstruction and the film's placing, and DFT relaxed the lowest that it found, with the ceramic's lower half held and the film's outer layers rigid. There is no dipole correction. Each material's crystal and surface energy, and an insulator's band edges, were calculated once beforehand, and aren't among this design's timed runs.", "check_against_measurements": {"summary": "No measurement of wetting was found for these crystals, so the values are unchecked. On insulating oxides and halides, the same method's changes were 0.73 J/m² off, against 0.84 for predicting none.", "properties": {}}, "warnings": ["This face's ending names its highest atoms, or an ionic crystal's highest cation, which needn't make up its whole outer plane."], "work_of_adhesion_J_per_m2": 4.29, "work_to_part_J_per_m2": 4.29, "work_to_part_before_sides_relax_J_per_m2": 5.39, "work_to_part_by_PET_MAD_J_per_m2": 3.59, "given_back_as_sides_relax_J_per_m2": {"film": 0.83, "ceramic": 0.28}, "contact_angle_degrees": 71, "metal_surface_energy_J_per_m2": 3.24, "ceramic_surface_energy_mean_of_both_faces_J_per_m2": 2.55, "first_layer_above_highest_ceramic_atom_angstrom": 1.76, "first_layer_to_nearest_ceramic_atom": {"Ru–Ru": {"least_angstrom": 2.76, "mean_angstrom": 2.94, "film_atoms": 7, "film_atoms_near_the_least": 5, "near_means_within_angstrom": 0.35}, "Ru–Si": {"least_angstrom": 2.27, "mean_angstrom": 2.38, "film_atoms": 7, "film_atoms_near_the_least": 7, "near_means_within_angstrom": 0.35}}, "in_the_top_angstrom_of_a_cell_of_the_bare_face": "1 Si and 1 Ru", "area_angstrom2": 43.9, "film_principal_strains": [-0.0012, -0.0012], "angle_as_laid_between_film_shortest_in_plane_bond_and_face_shortest_repeat_degrees": 10.9, "k_mesh": [4, 4, 1], "crystals": ["RuSi is indexed in Pm-3m, with a = 2.908 Å, as DFT relaxed it. It started from the Materials Project's entry mp-381, which PET-MAD relaxed first."], "structure_relaxed_by_PET_MAD": {"cell_angstrom": [[6.169, 3.562, 0.0], [-6.169, 3.562, 0.0], [0.0, 0.0, 26.549]], "elements": ["Ru", "Ru", "Ru", "Si", "Si", "Si", "Ru", "Ru", "Ru", "Si", "Si", "Si", "Ru", "Ru", "Ru", "Si", "Si", "Si", "Ru", "Ru", "Ru", "Si", "Si", "Si", "Ru", "Ru", "Ru", "Si", "Si", "Si", "Ru", "Ru", "Ru", "Ru", "Ru", "Ru", "Ru", "Ru", "Ru", "Ru", "Ru", "Ru", "Ru", "Ru", "Ru", "Ru", "Ru", "Ru", "Ru", "Ru", "Ru", "Ru", "Ru", "Ru", "Ru", "Ru", "Ru", "Ru"], "positions_angstrom": [[-4.113, 2.374, 5.5], [4.113, 2.374, 5.5], [-0.0, 2.374, 5.5], [-2.056, 3.562, 6.13], [6.169, 3.562, 6.13], [2.056, 3.562, 6.13], [-0.0, 4.749, 7.111], [2.056, 1.187, 7.111], [-2.056, 1.187, 7.111], [2.056, 5.936, 7.823], [-2.056, 5.936, 7.823], [-0.0, 2.374, 7.823], [-2.056, 3.562, 8.686], [0.0, 0.0, 8.686], [2.056, 3.562, 8.686], [-0.004, 4.742, 9.503], [2.06, 1.186, 9.498], [-2.061, 1.194, 9.506], [-4.116, 2.39, 10.357], [4.138, 2.372, 10.351], [-0.028, 2.359, 10.36], [-2.055, 3.556, 11.279], [-0.01, 0.003, 11.158], [2.056, 3.566, 11.147], [0.046, 4.676, 12.036], [2.097, 1.266, 12.008], [-2.145, 1.179, 12.053], [-4.295, 2.577, 12.772], [4.338, 2.403, 12.76], [-0.052, 2.142, 12.782], [-1.194, 8.197, 14.677], [2.381, 5.102, 14.744], [1.444, 7.7, 14.646], [6.738, 6.76, 14.726], [4.1, 7.151, 13.778], [3.133, 9.729, 14.699], [-0.304, 5.66, 14.651], [-0.013, 7.185, 16.75], [-2.632, 7.691, 16.82], [2.654, 6.694, 16.751], [1.736, 9.199, 16.804], [5.25, 6.191, 16.752], [4.38, 8.687, 16.738], [0.85, 4.669, 16.822], [-1.19, 8.205, 18.921], [2.335, 5.152, 18.921], [1.453, 7.696, 18.921], [6.741, 6.678, 18.921], [4.097, 7.187, 18.921], [3.216, 9.731, 18.921], [-0.309, 5.661, 18.921], [-0.015, 7.187, 21.049], [-2.659, 7.696, 21.049], [2.628, 6.679, 21.049], [1.747, 9.223, 21.049], [5.272, 6.17, 21.049], [4.391, 8.714, 21.049], [0.866, 4.643, 21.049]]}, "structure_relaxed_by_DFT": {"cell_angstrom": [[6.169, 3.562, 0.0], [-6.169, 3.562, 0.0], [0.0, 0.0, 26.549]], "elements": ["Ru", "Ru", "Ru", "Si", "Si", "Si", "Ru", "Ru", "Ru", "Si", "Si", "Si", "Ru", "Ru", "Ru", "Si", "Si", "Si", "Ru", "Ru", "Ru", "Si", "Si", "Si", "Ru", "Ru", "Ru", "Si", "Si", "Si", "Ru", "Ru", "Ru", "Ru", "Ru", "Ru", "Ru", "Ru", "Ru", "Ru", "Ru", "Ru", "Ru", "Ru", "Ru", "Ru", "Ru", "Ru", "Ru", "Ru", "Ru", "Ru", "Ru", "Ru", "Ru", "Ru", "Ru", "Ru"], "positions_angstrom": [[-4.113, 2.374, 5.5], [4.113, 2.374, 5.5], [-0.0, 2.374, 5.5], [-2.056, 3.562, 6.13], [6.169, 3.562, 6.13], [2.056, 3.562, 6.13], [-0.0, 4.749, 7.111], [2.056, 1.187, 7.111], [-2.056, 1.187, 7.111], [2.056, 5.936, 7.823], [-2.056, 5.936, 7.823], [0.0, 2.374, 7.823], [-2.056, 3.562, 8.686], [0.0, 0.0, 8.686], [2.056, 3.562, 8.686], [-0.006, 4.74, 9.487], [2.065, 1.187, 9.485], [-2.062, 1.197, 9.488], [-4.119, 2.392, 10.364], [4.132, 2.375, 10.359], [-0.016, 2.358, 10.365], [-2.056, 3.559, 11.25], [-0.006, 0.001, 11.121], [2.056, 3.565, 11.125], [0.028, 4.66, 12.03], [2.125, 1.262, 12.023], [-2.152, 1.207, 12.042], [-4.324, 2.562, 12.756], [4.357, 2.446, 12.75], [-0.043, 2.119, 12.76], [-1.186, 8.157, 14.622], [2.387, 5.054, 14.681], [1.45, 7.683, 14.611], [6.785, 6.727, 14.668], [4.105, 7.144, 13.791], [3.136, 9.715, 14.658], [-0.276, 5.636, 14.61], [-0.004, 7.158, 16.711], [-2.626, 7.68, 16.766], [2.672, 6.658, 16.694], [1.759, 9.168, 16.758], [5.262, 6.166, 16.696], [4.389, 8.655, 16.686], [0.851, 4.627, 16.764], [-1.181, 8.176, 18.83], [2.344, 5.123, 18.83], [1.462, 7.668, 18.83], [6.75, 6.65, 18.83], [4.106, 7.159, 18.83], [3.225, 9.703, 18.83], [-0.3, 5.632, 18.83], [-0.006, 7.159, 20.958], [-2.65, 7.668, 20.958], [2.638, 6.65, 20.958], [1.756, 9.194, 20.958], [5.281, 6.141, 20.958], [4.4, 8.685, 20.958], [0.875, 4.615, 20.958]]}, "run_times": ["search of a film's placings with PET-MAD (58 atoms): 58 s on 16 vCPUs (AMD EPYC).", "r²SCAN+rVV10 relaxation of a slab, 5 runs (28 to 58 atoms): 45 to 493 s each on 16 vCPUs (AMD EPYC, Intel Xeon)."]}